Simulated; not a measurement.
{"material": "amorphous Mg₀.₉Al₀.₁O₁.₀₅ on monolayer MoS₂", "family": "amorphous insulators on monolayer channels", "design": {"channel": "MoS2", "host": "Mg", "guest": "Al", "share": 0.1, "nitrogen": 0}, "what": "one periodic stack of amorphous Mg₀.₉Al₀.₁O₁.₀₅ and monolayer MoS₂, with two interfaces", "formula": "Al8Mg67Mo12H8O83S24", "method": "A stack is periodic, with one perfect trigonal prismatic sheet of 12 formula units between the two faces of a film of the insulator. The film was melted and quenched alone by the learned potential PET-MAD, with every mass set to 25 u, and four hydrogens on each face, which extra anions balance (two H₂O in an oxide). Restraints kept it within 21 Å, the anions apart, and each hydrogen on an anion near its face. That potential, with D3's dispersion, laid the sheet on the film and set the stack's height. Then r²SCAN+rVV10 relaxed its atoms for up to about eight steps at Γ, and r²SCAN at one other k-point lined up the sheet and the film's middle by the potentials at their atoms. The insulator's edges are medians over 6 cells of the glass alone, which PET-MAD quenched and r²SCAN relaxed. They are from PBE0 with 1/ε∞ of exact exchange, in one snapshot of PET-MAD's zero-point and 300 K vibrations. The sheet is cut from the 2H crystal, as r²SCAN+rVV10 relaxes that. Its edges are the free sheet's in HSE06, each moved as spin–orbit coupling moves r²SCAN's. The code is our DFT code, but for the crystal, the spin–orbit shifts and the glass's ε∞, which are VASP's.", "check_against_measurements": {"summary": "This method failed its check, against 20 barriers for holes by photoemission on MoS₂ and WS₂ of one or more layers. A change of insulator was 1.31 eV off (root mean square), where 0.5 was allowed and predicting no change gives 1.28. The values were 1.0 eV off, and the worst, one each of TiO₂ and ZnO, 2.5 eV. Three changes of channel on silica were 0.95 eV off, against 0.57. Six conduction edges by internal photoemission were from 0.4 eV too low to 1.4 eV too high. These figures are from before hydrogen was tethered to the anions in the melt. The channel's gap, which the barrier for electrons subtracts, is unchecked, as are the density, the permittivity and the bonds.", "properties": {}}, "caveats": ["The barriers rest on the dipoles of the film's faces, which the potential and the assumed amount of hydrogen set, and the standard errors leave that out. The potential feels no long-range field, and nothing keeps a film unpolarised. So a stack's barriers are for the film's middle, between faces whose own can differ by 2 eV. An insulator that is grown on a sheet may meet it quite differently, and its screening of the sheet's gap isn't included.", "A stack has a gap if r²SCAN gives it over 0.3 eV at its one k-point. The others are averaged in, and the mean is unsound if they are the majority.", "By our own rule, a cell is partly crystallised if its cations' strongest Bragg peak is over half a perfect crystal's. Glassy ones have 0.15 to 0.4 of it, and some lie between.", "The hybrid's gaps of these glasses can miss those of real films by about 2 eV either way. Silica's is 9.9 eV against a measured 8.9 (Afanas'ev and Stesmans, 2000).", "The quick quench leaves defects in some films, such as molecules of water, or silicon with under four anions."], "this_stack": {"electron_barrier_ev": 2.961, "hole_barrier_ev": 0.672, "r2scan_gap_at_one_k_point_ev": 0.889}, "mean_of_all_stacks": {"electron_barrier_ev": 2.899, "hole_barrier_ev": 0.736, "percent_with_a_gap": 100.0}, "partly_crystallised": false, "strongest_bragg_peak_of_the_cations": 0.229, "closest_pair_across_without_hydrogen": {"atoms": "S–O", "angstrom": 2.86}, "hydrogens_on_no_anion": 0, "oxygens_with_two_or_more_hydrogens": 0, "quench_ps": 15.0, "structure_from_learned_potential": {"lattice_angstrom": [[11.0, 0.0, 0.0], [-5.5, 9.526, 0.0], [0.0, 0.0, 26.818]], "sites_fractional": [["Mo", 0.1623, 0.6603, 0.0583], ["S", 0.8283, 0.3266, 0.0013], ["S", 0.8283, 0.3258, 0.1149], ["Mo", 0.3281, 0.9931, 0.0588], ["S", 0.996, 0.6601, 0.0002], ["S", 0.9967, 0.6616, 0.1163], ["Mo", 0.1637, 0.1593, 0.0579], ["S", 0.8284, 0.8262, 0.0004], ["S", 0.8296, 0.8265, 0.1165], ["Mo", 0.3285, 0.4932, 0.0582], ["S", 0.9957, 0.1595, 0.0003], ["S", 0.9984, 0.1594, 0.1156], ["Mo", 0.4949, 0.8262, 0.0585], ["S", 0.1621, 0.4937, 0.0], ["S", 0.1613, 0.494, 0.1161], ["Mo", 0.4946, 0.3264, 0.0591], ["S", 0.1628, 0.993, 0.0001], ["S", 0.1616, 0.9932, 0.1163], ["Mo", 0.6623, 0.6605, 0.0587], ["S", 0.3297, 0.3267, 0.0003], ["S", 0.3278, 0.326, 0.1165], ["Mo", 0.8287, 0.992, 0.0585], ["S", 0.4959, 0.6605, 0.0004], ["S", 0.4963, 0.6609, 0.1162], ["Mo", 0.6595, 0.158, 0.0585], ["S", 0.3291, 0.8274, 0.0007], ["S", 0.3282, 0.8264, 0.1166], ["Mo", 0.8296, 0.4953, 0.0586], ["S", 0.4935, 0.1603, 0.0014], ["S", 0.4948, 0.1599, 0.117], ["Mo", 0.9959, 0.8269, 0.0581], ["S", 0.6614, 0.4934, 0.0016], ["S", 0.6624, 0.4942, 0.1168], ["Mo", 0.9973, 0.3271, 0.0581], ["S", 0.6618, 0.9921, 0.0011], ["S", 0.6616, 0.9927, 0.1165], ["O", 0.7463, 0.098, 0.6206], ["Mg", 0.3164, 0.8227, 0.7258], ["O", 0.1197, 0.0696, 0.3445], ["O", 0.7555, 0.8851, 0.5421], ["Mg", 0.6334, 0.1175, 0.5678], ["O", 0.569, 0.6581, 0.2978], ["O", 0.2386, 0.5941, 0.8665], ["Mg", 0.078, 0.2322, 0.347], ["O", 0.5781, 0.2543, 0.5823], ["Al", 0.5597, 0.5039, 0.323], ["O", 0.4795, 0.9226, 0.5599], ["Mg", 0.9516, 0.3419, 0.5342], ["O", 0.6491, 0.2018, 0.3932], ["Mg", 0.2546, 0.6254, 0.5223], ["O", 0.061, 0.0984, 0.6049], ["Mg", 0.6412, 0.2643, 0.3203], ["O", 0.425, 0.3198, 0.7612], ["Al", 0.7871, 0.739, 0.5311], ["Mg", 0.139, 0.5132, 0.6373], ["Mg", 0.7309, 0.63, 0.7375], ["Mg", 0.9941, 0.6178, 0.5831], ["O", 0.0657, 0.2895, 0.279], ["O", 0.1301, 0.0353, 0.8105], ["Mg", 0.4175, 0.6603, 0.6805], ["Mg", 0.7141, 0.0347, 0.2614], ["Mg", 0.1413, 0.4453, 0.7372], ["O", 0.1903, 0.6295, 0.7019], ["Mg", 0.5361, 0.2184, 0.7538], ["O", 0.6597, 0.224, 0.6948], ["Mg", 0.5097, 0.6177, 0.4514], ["O", 0.2202, 0.3862, 0.7915], ["Mg", 0.8097, 0.0524, 0.492], ["O", 0.9633, 0.7483, 0.7209], ["Mg", 0.8706, 0.5594, 0.2752], ["Mg", 0.4299, 0.9106, 0.3069], ["O", 0.4398, 0.8532, 0.6694], ["O", 0.4495, 0.0986, 0.3141], ["O", 0.9478, 0.2542, 0.3908], ["Mg", 0.389, 0.2276, 0.4893], ["O", 0.1175, 0.6046, 0.3952], ["Al", 0.1683, 0.004, 0.3972], ["O", 0.6912, 0.2341, 0.8049], ["O", 0.8354, 0.9479, 0.276], ["Mg", 0.4384, 0.4193, 0.6947], ["Mg", 0.2065, 0.2094, 0.7715], ["Mg", 0.9963, 0.1071, 0.2369], ["Mg", 0.9489, 0.4292, 0.3767], ["Mg", 0.326, 0.8496, 0.6133], ["O", 0.4156, 0.0688, 0.8362], ["O", 0.9363, 0.4994, 0.6442], ["O", 0.2325, 0.9585, 0.6272], ["Mg", 0.1337, 0.2466, 0.5568], ["O", 0.1134, 0.1018, 0.7094], ["O", 0.4129, 0.6939, 0.4148], ["Mg", 0.7642, 0.1135, 0.3711], ["O", 0.439, 0.632, 0.5174], ["Mg", 0.4262, 0.4917, 0.7907], ["Mg", 0.6027, 0.3267, 0.6509], ["Mg", 0.8422, 0.434, 0.8222], ["O", 0.3893, 0.3494, 0.3093], ["O", 0.1837, 0.1394, 0.2401], ["O", 0.5414, 0.5015, 0.3917], ["Mg", 0.1223, 0.6946, 0.3274], ["O", 0.1952, 0.6627, 0.5869], ["O", 0.0441, 0.3369, 0.5982], ["Mg", 0.933, 0.9881, 0.8248], ["O", 0.9815, 0.483, 0.3087], ["O", 0.8391, 0.4542, 0.4286], ["O", 0.0095, 0.75, 0.2888], ["O", 0.1464, 0.798, 0.8151], ["O", 0.6172, 0.9247, 0.3355], ["O", 0.8703, 0.4229, 0.2261], ["O", 0.3413, 0.0107, 0.7436], ["Mg", 0.5593, 0.8803, 0.4097], ["Mg", 0.8217, 0.1745, 0.761], ["O", 0.8612, 0.1694, 0.2153], ["Mg", 0.4401, 0.0786, 0.3908], ["O", 0.9623, 0.7865, 0.5528], ["O", 0.7523, 0.9698, 0.4272], ["O", 0.1079, 0.4662, 0.4889], ["Mg", 0.7065, 0.615, 0.8537], ["O", 0.3372, 0.3153, 0.5441], ["O", 0.8853, 0.8063, 0.8656], ["O", 0.3271, 0.161, 0.4182], ["Mg", 0.5494, 0.7915, 0.5644], ["Mg", 0.8536, 0.0052, 0.6045], ["Mg", 0.8567, 0.2921, 0.654], ["O", 0.8101, 0.7947, 0.3572], ["Al", 0.2553, 0.9821, 0.8056], ["O", 0.2371, 0.9, 0.3733], ["O", 0.3974, 0.2517, 0.6547], ["O", 0.0421, 0.5131, 0.7896], ["O", 0.2223, 0.3777, 0.3912], ["Mg", 0.2731, 0.7797, 0.421], ["O", 0.3378, 0.5177, 0.2212], ["O", 0.7923, 0.5698, 0.7972], ["O", 0.9128, 0.3568, 0.8779], ["O", 0.6429, 0.1495, 0.9124], ["Mg", 0.0883, 0.3887, 0.8413], ["O", 0.5475, 0.6334, 0.8373], ["Al", 0.7093, 0.2835, 0.4526], ["Mg", 0.2695, 0.5686, 0.3701], ["Mg", 0.702, 0.5195, 0.4296], ["Mg", 0.4466, 0.7248, 0.8603], ["O", 0.7742, 0.2028, 0.3019], ["Mg", 0.2695, 0.0755, 0.6878], ["O", 0.0403, 0.925, 0.4428], ["O", 0.8491, 0.8533, 0.6457], ["O", 0.5958, 0.3452, 0.4755], ["Mg", 0.6151, 0.0254, 0.6814], ["Mg", 0.8462, 0.8578, 0.424], ["Mg", 0.2933, 0.1305, 0.2939], ["O", 0.5169, 0.8904, 0.2412], ["Mg", 0.3611, 0.3286, 0.3829], ["Mg", 0.4592, 0.5088, 0.5667], ["O", 0.0009, 0.1889, 0.5027], ["O", 0.7322, 0.6887, 0.4673], ["O", 0.1925, 0.7615, 0.4884], ["Mg", 0.0394, 0.9142, 0.6136], ["Mg", 0.9588, 0.7649, 0.7961], ["Mg", 0.2582, 0.3382, 0.2531], ["O", 0.53, 0.6292, 0.7335], ["Mg", 0.1146, 0.8902, 0.5039], ["O", 0.969, 0.2785, 0.7081], ["Mg", 0.3807, 0.937, 0.5043], ["O", 0.2985, 0.0485, 0.5228], ["O", 0.3076, 0.7067, 0.3123], ["Mg", 0.0842, 0.3165, 0.4465], ["O", 0.5117, 0.6569, 0.6183], ["O", 0.6533, 0.9885, 0.7485], ["Mg", 0.5227, 0.9815, 0.8041], ["O", 0.8901, 0.4888, 0.5305], ["O", 0.7445, 0.1945, 0.502], ["Al", 0.9285, 0.3327, 0.2688], ["O", 0.9263, 0.1618, 0.8222], ["O", 0.8236, 0.8444, 0.7726], ["Al", 0.7021, 0.8244, 0.3188], ["O", 0.6709, 0.4311, 0.8831], ["Mg", 0.0172, 0.5712, 0.4678], ["Mg", 0.9701, 0.8886, 0.31], ["Mg", 0.4223, 0.6795, 0.2629], ["Mg", 0.5704, 0.2291, 0.8648], ["Mg", 0.1018, 0.2381, 0.663], ["O", 0.3705, 0.7745, 0.7911], ["O", 0.6179, 0.9194, 0.85], ["Mg", 0.9414, 0.9145, 0.7125], ["Mg", 0.6911, 0.4194, 0.5422], ["Mg", 0.9976, 0.599, 0.7083], ["Mg", 0.7675, 0.1302, 0.8648], ["Al", 0.1949, 0.6683, 0.8172], ["O", 0.6744, 0.5832, 0.5645], ["Mg", 0.6292, 0.81, 0.7813], ["O", 0.6862, 0.4585, 0.3087], ["O", 0.265, 0.4403, 0.6766], ["O", 0.6499, 0.509, 0.678], ["Mg", 0.6886, 0.6641, 0.635], ["O", 0.4521, 0.9551, 0.4386], ["Mg", 0.3535, 0.1595, 0.5887], ["H", 0.8483, 0.1914, 0.1818], ["H", 0.4873, 0.9003, 0.2083], ["H", 0.8337, 0.3906, 0.1933], ["H", 0.3395, 0.5256, 0.1855], ["H", 0.57, 0.057, 0.9213], ["H", 0.6819, 0.4311, 0.9187], ["H", 0.9417, 0.8203, 0.8947], ["H", 0.9157, 0.3913, 0.911]]}, "structure_after_r2scan": {"lattice_angstrom": [[11.0, 0.0, 0.0], [-5.5, 9.526, 0.0], [0.0, 0.0, 26.818]], "sites_fractional": [["Mo", 0.1505, 0.6471, 0.0557], ["S", 0.8159, 0.3137, 0.9983], ["S", 0.8167, 0.3128, 0.1132], ["Mo", 0.3169, 0.9806, 0.0564], ["S", 0.9836, 0.647, 0.9975], ["S", 0.9853, 0.6487, 0.1144], ["Mo", 0.1522, 0.1473, 0.0554], ["S", 0.817, 0.814, 0.9978], ["S", 0.8183, 0.815, 0.1146], ["Mo", 0.3176, 0.4809, 0.0556], ["S", 0.9844, 0.1471, 0.9972], ["S", 0.987, 0.1469, 0.1133], ["Mo", 0.484, 0.8137, 0.0559], ["S", 0.1506, 0.4807, 0.9971], ["S", 0.1504, 0.4805, 0.1138], ["Mo", 0.4837, 0.314, 0.057], ["S", 0.1512, 0.9801, 0.9973], ["S", 0.1506, 0.981, 0.1143], ["Mo", 0.651, 0.6486, 0.0565], ["S", 0.3192, 0.3145, 0.9975], ["S", 0.3165, 0.3143, 0.1144], ["Mo", 0.8176, 0.9805, 0.056], ["S", 0.4847, 0.6479, 0.9974], ["S", 0.4838, 0.6477, 0.114], ["Mo", 0.6491, 0.1462, 0.0561], ["S", 0.3173, 0.8143, 0.9975], ["S", 0.3171, 0.8132, 0.1143], ["Mo", 0.8181, 0.4818, 0.0566], ["S", 0.4829, 0.1477, 0.9985], ["S", 0.4832, 0.1465, 0.115], ["Mo", 0.9843, 0.8143, 0.0559], ["S", 0.6505, 0.4814, 0.9993], ["S", 0.6513, 0.4819, 0.1151], ["Mo", 0.9848, 0.3139, 0.0557], ["S", 0.6507, 0.9805, 0.9981], ["S", 0.6503, 0.9797, 0.1143], ["O", 0.7474, 0.0967, 0.621], ["Mg", 0.3176, 0.8203, 0.7274], ["O", 0.1215, 0.0737, 0.3429], ["O", 0.759, 0.8893, 0.5424], ["Mg", 0.6367, 0.1199, 0.5682], ["O", 0.5711, 0.6641, 0.2961], ["O", 0.2371, 0.5936, 0.8698], ["Mg", 0.0817, 0.2378, 0.3477], ["O", 0.582, 0.2573, 0.5825], ["Al", 0.5646, 0.5113, 0.322], ["O", 0.4811, 0.9258, 0.5606], ["Mg", 0.956, 0.3465, 0.5343], ["O", 0.6526, 0.2093, 0.3929], ["Mg", 0.2588, 0.631, 0.5224], ["O", 0.066, 0.1006, 0.6058], ["Mg", 0.6436, 0.2711, 0.3203], ["O", 0.431, 0.3219, 0.7631], ["Al", 0.7901, 0.7435, 0.5313], ["Mg", 0.1415, 0.5133, 0.6375], ["Mg", 0.7318, 0.6288, 0.7377], ["Mg", 0.9962, 0.6189, 0.5838], ["O", 0.0674, 0.2942, 0.2792], ["O", 0.1365, 0.0392, 0.8141], ["Mg", 0.4214, 0.6605, 0.6814], ["Mg", 0.7145, 0.0385, 0.2624], ["Mg", 0.1444, 0.4447, 0.738], ["O", 0.1908, 0.6277, 0.7029], ["Mg", 0.544, 0.2242, 0.7532], ["O", 0.6654, 0.2249, 0.6957], ["Mg", 0.5157, 0.6265, 0.4521], ["O", 0.2232, 0.3867, 0.7929], ["Mg", 0.8136, 0.0566, 0.4921], ["O", 0.9663, 0.7472, 0.7224], ["Mg", 0.8753, 0.5648, 0.274], ["Mg", 0.4294, 0.9176, 0.3082], ["O", 0.4409, 0.8533, 0.6708], ["O", 0.4526, 0.1076, 0.3135], ["O", 0.9516, 0.2612, 0.3904], ["Mg", 0.3903, 0.233, 0.4898], ["O", 0.1216, 0.6116, 0.3953], ["Al", 0.1723, 0.0099, 0.3959], ["O", 0.6902, 0.2306, 0.807], ["O", 0.8375, 0.9524, 0.2768], ["Mg", 0.4417, 0.4184, 0.6953], ["Mg", 0.2132, 0.2102, 0.7734], ["Mg", 0.9991, 0.1119, 0.2393], ["Mg", 0.953, 0.4367, 0.3777], ["Mg", 0.3282, 0.8501, 0.6144], ["O", 0.4121, 0.0579, 0.8433], ["O", 0.9376, 0.4983, 0.6446], ["O", 0.2353, 0.959, 0.6286], ["Mg", 0.1358, 0.2485, 0.5576], ["O", 0.1189, 0.1008, 0.7115], ["O", 0.4184, 0.7009, 0.4146], ["Mg", 0.7678, 0.1206, 0.3714], ["O", 0.4442, 0.6389, 0.5178], ["Mg", 0.4297, 0.4931, 0.7918], ["Mg", 0.609, 0.3281, 0.6513], ["Mg", 0.8427, 0.4327, 0.8227], ["O", 0.3923, 0.3582, 0.3084], ["O", 0.1901, 0.1516, 0.2371], ["O", 0.5479, 0.5082, 0.3902], ["Mg", 0.1254, 0.7014, 0.3277], ["O", 0.1976, 0.6635, 0.5874], ["O", 0.0435, 0.3366, 0.5989], ["Mg", 0.9391, 0.9893, 0.8264], ["O", 0.9818, 0.4885, 0.3092], ["O", 0.8419, 0.4598, 0.4291], ["O", 0.0142, 0.7559, 0.287], ["O", 0.1446, 0.7956, 0.8187], ["O", 0.6197, 0.9313, 0.3351], ["O", 0.8884, 0.4338, 0.2236], ["O", 0.346, 0.01, 0.748], ["Mg", 0.563, 0.888, 0.4105], ["Mg", 0.8242, 0.1728, 0.761], ["O", 0.8616, 0.1671, 0.2143], ["Mg", 0.4441, 0.0871, 0.3912], ["O", 0.965, 0.7905, 0.5523], ["O", 0.757, 0.976, 0.4265], ["O", 0.1117, 0.4717, 0.4887], ["Mg", 0.7087, 0.6148, 0.8546], ["O", 0.3405, 0.3205, 0.5453], ["O", 0.8885, 0.8036, 0.8672], ["O", 0.3287, 0.1671, 0.4175], ["Mg", 0.5536, 0.797, 0.5656], ["Mg", 0.8573, 0.0068, 0.6055], ["Mg", 0.8621, 0.2914, 0.6537], ["O", 0.8095, 0.7952, 0.3573], ["Al", 0.2569, 0.9799, 0.8097], ["O", 0.2428, 0.9068, 0.3717], ["O", 0.4032, 0.249, 0.6573], ["O", 0.043, 0.5111, 0.7916], ["O", 0.2267, 0.3841, 0.3909], ["Mg", 0.2761, 0.7868, 0.4212], ["O", 0.3307, 0.5267, 0.2201], ["O", 0.7914, 0.5676, 0.7979], ["O", 0.9137, 0.3548, 0.8794], ["O", 0.6408, 0.144, 0.9144], ["Mg", 0.0882, 0.3856, 0.8418], ["O", 0.5493, 0.6338, 0.8395], ["Al", 0.7117, 0.2887, 0.4531], ["Mg", 0.2737, 0.5754, 0.3707], ["Mg", 0.7046, 0.5246, 0.4304], ["Mg", 0.4461, 0.7251, 0.8605], ["O", 0.776, 0.2096, 0.3009], ["Mg", 0.2744, 0.0732, 0.6899], ["O", 0.044, 0.9274, 0.441], ["O", 0.8538, 0.8545, 0.6465], ["O", 0.5973, 0.3496, 0.4757], ["Mg", 0.617, 0.0249, 0.6822], ["Mg", 0.8489, 0.8619, 0.424], ["Mg", 0.2967, 0.139, 0.2925], ["O", 0.5168, 0.8976, 0.241], ["Mg", 0.367, 0.337, 0.3828], ["Mg", 0.4631, 0.5143, 0.5668], ["O", 0.0057, 0.1927, 0.5024], ["O", 0.7346, 0.6941, 0.4674], ["O", 0.1963, 0.7675, 0.4885], ["Mg", 0.044, 0.9163, 0.6136], ["Mg", 0.9595, 0.7613, 0.7967], ["Mg", 0.2616, 0.3485, 0.2535], ["O", 0.5343, 0.6303, 0.7351], ["Mg", 0.1168, 0.8957, 0.5035], ["O", 0.9721, 0.2771, 0.7088], ["Mg", 0.3833, 0.9432, 0.5051], ["O", 0.3, 0.054, 0.5232], ["O", 0.3098, 0.7126, 0.3122], ["Mg", 0.0885, 0.3217, 0.4468], ["O", 0.5162, 0.6605, 0.6191], ["O", 0.6539, 0.9874, 0.7499], ["Mg", 0.5203, 0.9801, 0.8049], ["O", 0.8927, 0.4917, 0.5307], ["O", 0.7468, 0.1976, 0.5016], ["Al", 0.9326, 0.3397, 0.27], ["O", 0.9279, 0.1613, 0.8231], ["O", 0.8285, 0.846, 0.7741], ["Al", 0.7031, 0.8286, 0.3194], ["O", 0.6759, 0.4299, 0.884], ["Mg", 0.0205, 0.5772, 0.4687], ["Mg", 0.9699, 0.889, 0.3111], ["Mg", 0.4244, 0.6878, 0.2628], ["Mg", 0.5693, 0.2267, 0.8658], ["Mg", 0.1068, 0.2372, 0.6647], ["O", 0.3688, 0.7706, 0.7931], ["O", 0.6156, 0.9218, 0.853], ["Mg", 0.946, 0.9141, 0.7134], ["Mg", 0.694, 0.4232, 0.5427], ["Mg", 0.9988, 0.5975, 0.7082], ["Mg", 0.768, 0.1322, 0.8644], ["Al", 0.1935, 0.666, 0.8195], ["O", 0.6777, 0.5872, 0.5642], ["Mg", 0.6335, 0.8108, 0.7815], ["O", 0.6883, 0.4638, 0.3052], ["O", 0.2689, 0.4395, 0.6778], ["O", 0.6526, 0.5098, 0.678], ["Mg", 0.6929, 0.6655, 0.6349], ["O", 0.455, 0.9627, 0.4388], ["Mg", 0.3566, 0.1619, 0.5902], ["H", 0.8487, 0.1904, 0.1811], ["H", 0.4873, 0.9108, 0.2086], ["H", 0.8402, 0.3913, 0.1931], ["H", 0.269, 0.5258, 0.1945], ["H", 0.5692, 0.0458, 0.9128], ["H", 0.6947, 0.4296, 0.919], ["H", 0.9537, 0.8157, 0.8932], ["H", 0.9212, 0.3964, 0.9115]]}, "definitions": "The barrier for holes is the channel's valence edge less the insulator's, and that for electrons is the insulator's conduction edge less the channel's. By our own rule, the glass's valence edge passes over one filled level for every 20 anions, which in oxides usually puts it 0.2 to 0.7 eV under the highest, and with nitrogen can put it further. Its conduction edge passes over up to as many empty levels that are spread over fewer than ten atoms.", "run_times": ["r²SCAN and HSE06 on the channel in our DFT code, 2 runs (3 to 12 atoms): 8 to 30 s each on 16 vCPUs (AMD EPYC, Intel Xeon).", "melt, quench and vibrations of the glass with PET-MAD, 6 runs (131 atoms): 1,140 to 2,102 s each on 4 vCPUs (AMD EPYC, Intel Xeon).", "r²SCAN relaxation of the glass in our DFT code, 6 runs (131 atoms): 103 to 447 s each on 16 vCPUs (AMD EPYC, Intel Xeon).", "levels of the glass in our DFT code, once with HSE06 and twice with dielectric-dependent PBE0, 6 runs (131 atoms): 285 to 595 s each on 16 vCPUs (AMD EPYC).", "melt and quench of the film with PET-MAD, 16 runs (166 atoms): 1,147 to 3,192 s each on 4 vCPUs (AMD EPYC, Intel Xeon).", "relaxation of the sheet on the film with PET-MAD and D3, 16 runs (202 atoms): 374 to 704 s each on 4 vCPUs (AMD EPYC, Intel Xeon).", "r²SCAN+rVV10 relaxation of the stack in our DFT code, 16 runs (202 atoms): 73 to 170 s each on 16 vCPUs (AMD EPYC, Intel Xeon)."]}